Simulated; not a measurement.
{"formula": "ZnO", "space_group": "P6_3mc", "property": "shifts of the vibrations at Γ with pressure", "method": {"name": "harmonic modes at Γ, from force constants by perturbation theory in r²SCAN, in cells with 2% less and more volume, with the shape and atoms relaxed", "program": "The DFT code, with our own scripts for the modes and their slopes", "known_error": "In our tests on 14 insulators without moments, half of 62 measured slopes, all under 10 cm⁻¹ per GPa, were met within 0.4, and nine in ten within 1.1."}, "notes": ["A Grüneisen parameter is −d ln ν/d ln V, and a slope is that times the frequency over the bulk modulus, both at zero pressure and 0 K.", "In our tests, two codes' Grüneisen parameters differed by up to 0.15 for lines above 170 cm⁻¹, and mostly by up to 0.4 for those from 90 to 150, and none under 90 was compared. For a line near 90 cm⁻¹ that pressure softens fast, they were −5.9 and −4.4.", "Polar modes are taken at their transverse frequencies.", "The remaining notes are on the crystal's structure and ground state.", "A crystal with this formula and space group has been made, but this one began from another, predicted structure, and needn't have the same arrangement of atoms.", "The gap of an oxide of Zn, Cd, In or tetravalent Sn in r²SCAN is often half the real one."], "values": {"highest_mode_slope_cm-1_per_GPa": 4.5, "highest_mode_gruneisen_parameter": 1.22, "least_gruneisen_parameter_of_modes_from_50_cm-1": -1.8, "modes": [{"frequency_cm-1": 66, "symmetry": "E2", "allowed_in": "Raman", "gruneisen_parameter": -1.8, "slope_cm-1_per_GPa": -0.8, "kinetic_energy_and_motion": "Zn 84%, O 16%"}, {"frequency_cm-1": 69, "symmetry": "E2", "allowed_in": "Raman", "gruneisen_parameter": -1.6, "slope_cm-1_per_GPa": -0.7, "kinetic_energy_and_motion": "Zn 84%, O 16%"}, {"frequency_cm-1": 89, "symmetry": "E1", "allowed_in": "Raman and infrared", "gruneisen_parameter": -1.8, "slope_cm-1_per_GPa": -1.1, "kinetic_energy_and_motion": "Zn 86%"}, {"frequency_cm-1": 186, "symmetry": "B1", "allowed_in": "neither Raman nor infrared", "gruneisen_parameter": 1.06, "slope_cm-1_per_GPa": 1.3, "kinetic_energy_and_motion": "Zn 88%"}, {"frequency_cm-1": 187, "symmetry": "B1", "allowed_in": "neither Raman nor infrared", "gruneisen_parameter": 1.11, "slope_cm-1_per_GPa": 1.4, "kinetic_energy_and_motion": "Zn 88%"}, {"frequency_cm-1": 261, "symmetry": "A1", "allowed_in": "Raman and infrared", "gruneisen_parameter": 0.9, "slope_cm-1_per_GPa": 1.6, "kinetic_energy_and_motion": "Zn 99%"}, {"frequency_cm-1": 384, "symmetry": "A1", "allowed_in": "Raman and infrared", "gruneisen_parameter": 2.09, "slope_cm-1_per_GPa": 5.3, "kinetic_energy_and_motion": "O 80%, Zn 20%; stretches Zn–O"}, {"frequency_cm-1": 394, "symmetry": "E1", "allowed_in": "Raman and infrared", "gruneisen_parameter": 2.02, "slope_cm-1_per_GPa": 5.3, "kinetic_energy_and_motion": "O 80%, Zn 20%; stretches Zn–O"}, {"frequency_cm-1": 410, "symmetry": "E2", "allowed_in": "Raman", "gruneisen_parameter": 2.01, "slope_cm-1_per_GPa": 5.5, "kinetic_energy_and_motion": "O 84%, Zn 16%; stretches Zn–O"}, {"frequency_cm-1": 414, "symmetry": "E2", "allowed_in": "Raman", "gruneisen_parameter": 1.99, "slope_cm-1_per_GPa": 5.5, "kinetic_energy_and_motion": "O 84%, Zn 16%; stretches Zn–O"}, {"frequency_cm-1": 429, "symmetry": "E1", "allowed_in": "Raman and infrared", "gruneisen_parameter": 1.97, "slope_cm-1_per_GPa": 5.6, "kinetic_energy_and_motion": "O 86%; stretches Zn–O"}, {"frequency_cm-1": 549, "symmetry": "A1", "allowed_in": "Raman and infrared", "gruneisen_parameter": 1.34, "slope_cm-1_per_GPa": 4.9, "kinetic_energy_and_motion": "O 99%; stretches Zn–O"}, {"frequency_cm-1": 554, "symmetry": "B1", "allowed_in": "neither Raman nor infrared", "gruneisen_parameter": 1.25, "slope_cm-1_per_GPa": 4.6, "kinetic_energy_and_motion": "O 88%; stretches Zn–O"}, {"frequency_cm-1": 559, "symmetry": "B1", "allowed_in": "neither Raman nor infrared", "gruneisen_parameter": 1.22, "slope_cm-1_per_GPa": 4.5, "kinetic_energy_and_motion": "O 88%; stretches Zn–O"}], "bulk_modulus_GPa": 150, "percent_change_of_axes_for_1_percent_of_volume": {"a": 0.34, "c": 0.33}}, "measured": ["Measured on ZnO (hexagonal, P63mc): bulk modulus 143 GPa (polycrystal, 293 K).", "Measured on ZnO (wurtzite, P63mc): bulk modulus 142.6 GPa (x-ray diffraction under pressure).", "Measured on ZnO (wurtzite, P63mc): bulk modulus 142.6 GPa."], "structure": {"cell": {"a": 3.226, "c": 10.473}, "sites": [["Zn", "2a", 0, 0, 0], ["Zn", "2b", "1/3", "2/3", 0.2502], ["O", "2a", 0, 0, 0.1887], ["O", "2b", "1/3", "2/3", 0.4385]], "relaxed_in": "r²SCAN", "starting_structure": "a calculated one from the Open Quantum Materials Database"}, "ground_state": {"method": "r²SCAN", "program": "dft", "energy_above_hull_meV_per_atom": 0, "magnetic_order": "none"}, "notes_on_the_results": {"notes": ["A separate calculation of its harmonic spectrum, by frozen waves, found no imaginary mode at its own wavevectors."]}, "run_times": {"this_property": ["r²SCAN relaxation in a fixed cell, 5 runs (8 atoms, 576 k-points): from 10 s (1 step) to 17 s (4 steps) on 4 vCPUs, summing to 71 s.", "r²SCAN DFPT Γ-point phonons with their ground state, 3 runs (8 atoms, 300 k-points): 16 to 22 s each on 16 vCPUs (AMD EPYC), summing to 57 s.", "Together these used 20 vCPU-minutes."]}}